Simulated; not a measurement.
{"formula": "Ba2Ca2As2O", "space_group": "I4/mmm", "property": "relaxed structure and formation energy", "method": {"name": "r²SCAN+rVV10", "program": "dft", "known_error": "On compounds with a large volume per atom in our tests, it missed measured formation enthalpies by 0.06 eV per atom and volumes by 1.7% on average. Its competing phases and elements may have used any of our builds. Put on one zero, their energies agreed within 0.13 meV per atom in nine of ten, but about one magnetic run in fifty ended in another state."}, "notes": ["A learned potential took the relaxation's first steps, and DFT finished it. No distortion of lower symmetry was looked for, except any that an order of spins or orbitals brings, so the crystal may be unstable against one.", "The hull is built from a list of measured and predicted phases of these elements, in the same method. Most of those were relaxed by a learned potential and then loosely by DFT, which in a few left the potential's cell as it was.", "The formation energy is relative to bcc Ba, fcc Ca, grey As and O₂ molecules.", "Our list of phases has no other structure of this formula, so none was compared."], "caution": "Some of these results are doubtful; see the notes after them.", "structure": {"cell": {"a": 4.692, "c": 16.899}, "sites": [["Ba", "4e", 0, 0, 0.1691], ["Ca", "4c", 0, 0.5, 0], ["As", "4e", 0, 0, 0.375], ["O", "2a", 0, 0, 0]], "relaxed_in": "r²SCAN+rVV10", "before_relaxation": {"source": "a calculated one, made by putting other elements into a structure from the Materials Project or the Crystallography Open Database and relaxing it with the learned potential PET-OMat", "space_group": "I4/mmm", "cell": {"a": 4.735, "c": 17.18}, "sites": [["Ba", "4e", 0, 0, 0.1693], ["Ca", "4c", 0, 0.5, 0], ["As", "4e", 0, 0, 0.375], ["O", "2a", 0, 0, 0]]}}, "values": {"formation_energy_eV_per_atom": -1.998, "energy_above_hull_meV_per_atom": 0, "cohesive_energy_eV_per_atom": 4.55, "band_gap_eV": 0.76, "gap_is_direct": true, "least_direct_gap_eV": 0.76, "density_g_per_cm3": 4.65, "volume_Å3_per_atom": 26.57, "magnetic_order": "none", "dimensions_of_bonding": 3, "is_polar": false, "nearest_neighbours_Å": {"Ca–O": 2.35, "Ba–O": 2.86, "Ca–As": 3.16}, "neighbours": {"Ba": "1 O at 2.86 Å and 5 As (4 at 3.40 and 1 at 3.48 Å) [BaOAs₅ octahedron, angles 77 to 103°]", "Ca": "2 O at 2.35 Å (180° apart) and 4 As at 3.16 Å [CaO₂As₄ octahedron, angles 84 to 96°]", "As": "4 Ca at 3.16 Å and 5 Ba (4 at 3.40 and 1 at 3.48 Å)", "O": "4 Ca at 2.35 Å and 2 Ba at 2.86 Å"}, "shortest_distances_of_other_pairs_Å": {"Ca–Ca": 3.32, "Ba–Ca": 3.7}, "lowest_mixture_of_other_formulas": [{"formula": "Ba3As2", "space_group": "I-42d", "share_of_atoms": 0.476, "formation_energy_eV_per_atom": -1.353, "structure_is_by_analogy": true}, {"formula": "Ca4As2O", "space_group": "I4/mmm", "share_of_atoms": 0.333, "formation_energy_eV_per_atom": -1.978, "structure_is_from": "the Materials Project"}, {"formula": "CaO", "space_group": "Fm-3m", "share_of_atoms": 0.191, "formation_energy_eV_per_atom": -3.28, "structure_is_from": "the Materials Project"}], "energy_above_that_mixture_meV_per_atom": -70}, "notes_on_the_results": {"notes": ["Through its 5 As and 1 O, Ba shares faces with 4 Ca, edges with 8 Ba, and corners with 5 Ba (Ba–O/As–Ba 155 to 180°) and 12 Ca. Through its 4 As and 2 O, Ca shares faces with 4 Ba and 4 Ca, edges with 2 Ca, and corners with 12 Ba and 2 Ca (Ca–O–Ca 180°).", "The relaxed crystal is itself among the listed phases, one from Alexandria.", "No moments survive from a start with parallel spins.", "The band gap is direct, at the zone-boundary point k = (0, 0, 1). Here k is in the reciprocal axes of the conventional cell.", "At its size, the gap in r²SCAN+rVV10 is typically 20 to 40% too narrow, by our tests, and can be under half the real one."]}, "run_times": {"relaxation_and_ground_state": ["The learned potential PET-MAD, first guess at the structure, which DFT may not use (7 atoms): 11 s on 4 vCPUs (AMD EPYC).", "r²SCAN+rVV10 single point, 2 runs (7 atoms): 14 s (75 k-points, spin-polarised) and 14 s (243 k-points) on 4 vCPUs (Intel Xeon).", "r²SCAN+rVV10 relaxation (7 atoms, 100 k-points, 5 steps): 21 s on 4 vCPUs (Intel Xeon 6975P-C).", "r²SCAN+rVV10 single point with band energies, 2 runs (7 atoms, 147 k-points): 7 s (bands at 3 k-points) and 8 s (bands at 66 k-points) on 4 vCPUs (Intel Xeon 6975P-C).", "Together these used 5.0 vCPU-minutes."]}}